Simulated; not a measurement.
{"material": "amorphous SiO₂/largely crystalline HfO₂ with an oxide layer of 50% Nb and 50% Tm", "family": "dipole layers between amorphous silica and largely crystalline hafnia", "design": {"dopant": "Tm", "codopant": "Nb", "share": 50}, "added_cations_1e14_per_cm2": {"Nb": 3.63, "Tm": 3.63}, "method": "Learned potentials made this structure. NEP89 quenched the two films, and PET-MAD relaxed them, and then, with every mass set to 25 u, melted the middle of the stack at 5000 K, held it at 3200 K for 4.5 ps, cooled it to 1400 K in 9 ps and then to 100 K, and relaxed it. r²SCAN in our DFT code at 500 eV (PAW, Γ point, dipole correction) then relaxed it for up to 12 steps, towards 0.12 eV/Å. Atoms tagged 0 stayed where the potentials put them, and those tagged 2 moved as one body. The undoped stacks' and crystalline oxides' values were calculated beforehand in our DFT code, with the same PAW files. A threshold shift is the vacuum step of a blank, which is the same stack with a layer of HfO₂, less this stack's. The learned potential is poor for open 4f shells, so it melted Lu in place of Tm, and only the DFT relaxation tells the two apart. There Tm is trivalent, with its 4f electrons held in the core, so their levels are left out of the gap.", "check_against_measurements": "This method missed its check: for six elements, differences between mean shifts were 0.32 V off, where 0.25 was allowed and predicting no change gives 0.44. That supports a large change's direction, and not its size. The other quantities are unchecked. No measured shift was compared for Nb. No measured shift was compared for Tm.", "limits": "There is no silicon channel, gate metal or fixed charge, and the layer was put at the interface by hand. The potentials have no explicit long-range electrostatics. PET-MAD's energies favour large dipoles more than r²SCAN's do, so it probably exaggerates differences between layers. The slab's free faces can set its gap. The melt's height is fixed by an assumed volume for each oxide, which the added thickness mostly repeats.", "note": "This is one small glass. Its step scatters from glass to glass by 0.6 to 1.2 V, depending on the layer, so only the mean of many is a prediction. A state's shares are as our DFT code divides it among the atoms, and another division would give other shares.", "caution": "Some of these results are doubtful; see the notes after them.", "zero_of_the_shifts": "The blank only adds HfO₂ to HfO₂, which should shift nothing, yet its vacuum step lies 0.26 ± 0.05 V from that of the stack with no layer, for an unknown cause. So the zero of these shifts is unsure by about that much, and those from the blank were mostly more negative than the measured ones. This layer's mean shift is negative from the blank and positive from the stack with no layer, so the calculation doesn't show which way it moves a threshold.", "threshold_shift_of_all_cells_V": {"mean": -0.153, "standard_error": 0.073, "cells": 128, "mean_from_the_stack_with_no_layer": 0.112}, "r2SCAN": {"vacuum_step_hafnia_less_silica_eV": -1.994, "slab_gap_eV": 3.463, "highest_filled_state_shares": {"Si": 0.0, "O": 0.94, "Hf": 0.01, "Nb": 0.02, "Tm": 0.02}, "lowest_empty_state_shares": {"Si": 0.0, "O": 0.35, "Hf": 0.34, "Nb": 0.31, "Tm": 0.0}, "threshold_shift_V": 0.077, "largest_force_left_eV_per_angstrom": 1.644, "dopants": {"Nb": {"effective_coordination_number": 4.29, "oxygen_bond_angstrom": 1.907, "share_of_its_oxygens_on_Si": 0.0, "share_of_its_oxygens_on_Hf": 0.78}, "Tm": {"effective_coordination_number": 5.33, "oxygen_bond_angstrom": 2.199, "share_of_its_oxygens_on_Si": 0.41, "share_of_its_oxygens_on_Hf": 0.41}}, "Si_O_Si_bridges": 45, "oxygens_on_one_Si": 7, "O_O_bonds": 0}, "structure_from_the_learned_potentials": {"cell_angstrom": [10.5, 10.5, 29.0], "elements": "Si Si O O Si O Si O O O O O Si O O O Si O O O O Si O O Si O O O O O Si O O O O O O Si O O Si O O O Si O O O O O O Si O Si O O O Si O Si Si O Si Si Si Si Si O Si O Si O O O O Hf O Hf O O Hf O O Hf Hf Hf O Hf Hf O Hf O O O O O O O O Hf Hf O O O Hf Hf O Hf O O O O O Hf O O Hf Hf O O O Hf O O O O O Hf O O O Hf Hf O O O O Hf Hf Hf O O O O O Nb O O O O Tm Tm Nb O Tm O O Tm O O O O Nb O O O O Nb", "tags": "111011001010100101001111001110011000111011100111001000000111101000000110222122221111121121111222212122212212221121122211112111211122212211212121111111111111111111111111", "positions_angstrom": [[7.066, 6.859, 12.475], [0.471, 8.323, 10.525], [9.09, 2.772, 11.527], [8.092, 8.083, 7.528], [0.171, 2.636, 8.819], [0.766, 4.864, 12.286], [3.524, 4.917, 7.554], [3.116, 3.634, 6.61], [10.154, 1.326, 9.642], [4.098, 6.416, 5.062], [3.881, 3.055, 10.964], [0.769, 2.7, 5.633], [8.82, 9.622, 12.278], [2.774, 8.664, 6.032], [2.64, 6.227, 7.195], [7.703, 1.959, 9.408], [5.498, 5.743, 5.694], [9.68, 7.734, 9.704], [1.29, 6.825, 5.106], [4.812, 10.078, 5.626], [1.504, 9.249, 9.653], [4.135, 4.523, 10.393], [10.347, 9.264, 11.725], [3.445, 0.392, 10.565], [6.309, 0.128, 5.82], [5.06, 5.32, 7.201], [5.495, 0.221, 14.522], [3.329, 5.529, 11.342], [3.276, 4.554, 9.048], [6.863, 2.955, 7.264], [2.055, 2.389, 6.589], [5.238, 1.754, 9.202], [7.741, 5.939, 11.273], [10.346, 6.828, 7.447], [1.585, 2.335, 8.147], [8.13, 5.674, 8.542], [1.026, 2.425, 12.297], [8.767, 1.518, 10.497], [5.387, 1.422, 12.078], [6.619, 6.899, 5.638], [0.123, 3.492, 11.528], [0.352, 3.804, 9.942], [2.592, 6.446, 13.583], [3.594, 10.123, 8.061], [2.75, 7.057, 5.801], [5.709, 4.85, 10.009], [6.348, 7.392, 9.577], [5.592, 9.482, 11.389], [6.418, 1.572, 5.061], [9.166, 7.465, 5.206], [7.955, 8.26, 12.538], [3.431, 10.082, 6.455], [10.021, 4.987, 5.696], [7.791, 7.989, 5.921], [2.642, 0.963, 6.091], [6.151, 4.342, 5.087], [6.517, 0.387, 7.405], [2.004, 6.005, 12.129], [8.244, 0.131, 11.129], [3.087, 9.644, 9.533], [4.581, 1.625, 10.689], [9.66, 3.036, 7.616], [6.973, 5.881, 9.81], [9.029, 7.041, 8.368], [10.364, 6.546, 5.836], [6.956, 3.012, 5.63], [6.589, 1.735, 8.291], [8.534, 3.008, 5.234], [9.867, 3.431, 6.041], [3.259, 1.305, 13.436], [5.326, 8.096, 10.66], [7.341, 9.453, 5.368], [6.026, 7.39, 23.933], [8.418, 9.139, 21.926], [3.218, 0.39, 23.88], [4.395, 10.114, 12.948], [5.697, 2.14, 22.122], [9.835, 0.386, 22.411], [6.025, 0.39, 23.933], [3.169, 9.141, 21.923], [5.286, 9.257, 15.913], [5.586, 2.751, 17.904], [4.158, 3.366, 20.092], [2.195, 1.018, 16.478], [4.766, 6.195, 14.476], [7.17, 9.139, 23.51], [6.891, 3.928, 20.213], [3.744, 9.309, 19.811], [4.584, 7.39, 22.406], [5.371, 5.445, 18.439], [0.624, 9.368, 19.238], [1.108, 3.908, 20.261], [4.24, 5.016, 16.191], [5.697, 5.639, 22.121], [3.168, 2.141, 21.924], [0.776, 0.387, 23.936], [3.168, 5.643, 21.924], [7.389, 7.516, 19.74], [8.466, 3.891, 23.885], [4.086, 6.918, 17.88], [1.922, 5.637, 23.511], [6.025, 3.891, 23.935], [0.446, 9.138, 22.123], [2.072, 0.172, 19.894], [7.171, 5.639, 23.511], [1.921, 2.138, 23.511], [3.875, 2.407, 15.902], [7.17, 2.139, 23.511], [0.776, 3.888, 23.939], [3.217, 3.89, 23.879], [10.451, 7.471, 20.345], [4.591, 9.0, 18.006], [8.418, 2.141, 21.927], [1.259, 5.938, 19.895], [2.256, 7.956, 19.218], [3.218, 7.39, 23.882], [9.834, 7.388, 22.411], [4.585, 3.891, 22.407], [4.61, 0.558, 20.338], [2.769, 2.235, 18.128], [9.79, 10.488, 20.292], [6.404, 5.874, 20.041], [0.446, 5.638, 22.124], [6.432, 2.769, 14.504], [3.196, 9.928, 15.86], [7.386, 9.202, 16.052], [0.445, 2.138, 22.126], [2.337, 2.349, 20.062], [7.064, 0.514, 19.469], [0.142, 5.825, 18.263], [0.778, 7.388, 23.936], [1.922, 9.136, 23.51], [9.834, 3.887, 22.412], [6.696, 6.205, 13.894], [8.467, 7.39, 23.886], [8.467, 0.388, 23.884], [2.776, 5.329, 18.473], [8.076, 9.408, 19.822], [4.585, 0.391, 22.408], [6.01, 2.204, 19.783], [5.696, 9.141, 22.12], [9.502, 3.442, 14.261], [8.418, 5.642, 21.926], [8.962, 0.958, 16.272], [0.038, 8.977, 15.218], [9.191, 9.677, 16.344], [5.265, 7.228, 16.248], [5.501, 7.046, 11.924], [4.668, 7.376, 20.247], [0.418, 5.826, 15.168], [0.928, 3.693, 14.359], [8.301, 1.884, 14.468], [4.06, 3.742, 17.541], [4.258, 4.262, 13.712], [1.105, 0.514, 13.14], [9.26, 9.023, 18.198], [4.531, 8.305, 14.2], [2.033, 8.278, 14.748], [0.889, 10.353, 17.499], [2.45, 9.403, 12.973], [1.684, 3.857, 16.433], [1.048, 1.525, 14.992], [4.681, 2.506, 14.115], [1.287, 7.157, 11.263], [9.167, 0.116, 13.499], [3.879, 8.271, 9.933], [2.509, 7.09, 16.516], [1.238, 5.614, 16.748]]}, "structure_after_r2SCAN": {"cell_angstrom": [10.5, 10.5, 29.0], "elements": "Si Si O O Si O Si O O O O O Si O O O Si O O O O Si O O Si O O O O O Si O O O O O O Si O O Si O O O Si O O O O O O Si O Si O O O Si O Si Si O Si Si Si Si Si O Si O Si O O O O Hf O Hf O O Hf O O Hf Hf Hf O Hf Hf O Hf O O O O O O O O Hf Hf O O O Hf Hf O Hf O O O O O Hf O O Hf Hf O O O Hf O O O O O Hf O O O Hf Hf O O O O Hf Hf Hf O O O O O Nb O O O O Tm Tm Nb O Tm O O Tm O O O O Nb O O O O Nb", "tags": "111011001010100101001111001110011000111011100111001000000111101000000110222122221111121121111222212122212212221121122211112111211122212211212121111111111111111111111111", "positions_angstrom": [[7.179, 6.686, 12.416], [0.574, 8.153, 10.502], [9.183, 2.167, 11.645], [8.092, 8.083, 7.528], [0.139, 2.543, 8.829], [1.35, 4.551, 12.166], [3.524, 4.917, 7.554], [3.116, 3.634, 6.61], [10.148, 1.092, 9.428], [4.098, 6.416, 5.062], [3.875, 3.036, 10.999], [0.769, 2.7, 5.633], [8.931, 9.377, 12.24], [2.774, 8.664, 6.032], [2.64, 6.227, 7.195], [7.697, 1.762, 9.44], [5.498, 5.743, 5.694], [9.718, 7.677, 9.715], [1.29, 6.825, 5.106], [4.812, 10.078, 5.626], [1.564, 9.149, 9.666], [4.244, 4.454, 10.334], [10.495, 9.02, 11.79], [3.482, 0.357, 10.543], [6.309, 0.128, 5.82], [5.06, 5.32, 7.201], [6.088, 0.106, 14.334], [3.655, 5.608, 11.26], [3.311, 4.494, 9.04], [6.863, 2.955, 7.264], [2.055, 2.389, 6.589], [5.224, 1.81, 9.175], [7.829, 5.812, 11.193], [10.346, 6.828, 7.447], [1.585, 2.335, 8.147], [8.13, 5.674, 8.542], [1.25, 1.994, 12.164], [8.832, 1.163, 10.391], [5.407, 1.392, 12.024], [6.619, 6.899, 5.638], [0.177, 3.168, 11.747], [0.169, 3.548, 10.116], [2.845, 6.443, 13.473], [3.594, 10.123, 8.061], [2.75, 7.057, 5.801], [5.814, 4.696, 9.933], [6.372, 7.303, 9.536], [5.736, 9.45, 11.306], [6.418, 1.572, 5.061], [9.166, 7.465, 5.206], [8.09, 8.047, 12.595], [3.431, 10.082, 6.455], [10.021, 4.987, 5.696], [7.791, 7.989, 5.921], [2.642, 0.963, 6.091], [6.151, 4.342, 5.087], [6.517, 0.387, 7.405], [2.268, 5.902, 12.04], [8.374, -0.277, 10.967], [3.132, 9.597, 9.53], [4.558, 1.613, 10.645], [9.66, 3.036, 7.616], [7.008, 5.799, 9.765], [9.029, 7.041, 8.368], [10.364, 6.546, 5.836], [6.956, 3.012, 5.63], [6.589, 1.735, 8.291], [8.534, 3.008, 5.234], [9.867, 3.431, 6.041], [3.609, 1.272, 13.86], [5.408, 8.041, 10.636], [7.341, 9.453, 5.368], [6.994, 7.229, 23.753], [9.387, 8.978, 21.745], [4.187, 0.228, 23.7], [4.702, 10.076, 12.951], [6.666, 1.979, 21.942], [10.804, 0.225, 22.231], [6.994, 0.229, 23.753], [4.137, 8.98, 21.743], [5.808, 9.136, 15.748], [6.616, 2.547, 17.778], [5.046, 3.161, 19.808], [2.909, 1.156, 16.121], [4.964, 6.069, 14.483], [8.138, 8.978, 23.33], [7.79, 3.784, 20.065], [4.628, 9.155, 19.636], [5.552, 7.229, 22.226], [6.18, 5.26, 18.304], [1.549, 9.376, 18.916], [1.9, 3.723, 20.144], [4.901, 4.834, 16.235], [6.666, 5.478, 21.941], [4.136, 1.98, 21.744], [1.745, 0.225, 23.756], [4.136, 5.482, 21.744], [8.326, 7.321, 19.515], [9.435, 3.73, 23.705], [4.822, 6.705, 17.716], [2.89, 5.476, 23.331], [6.994, 3.73, 23.754], [1.415, 8.977, 21.943], [2.991, 0.044, 19.797], [8.139, 5.478, 23.331], [2.89, 1.976, 23.331], [4.83, 2.259, 15.907], [8.139, 1.978, 23.331], [1.744, 3.727, 23.759], [4.185, 3.728, 23.699], [11.257, 7.313, 20.144], [5.367, 8.84, 17.829], [9.386, 1.98, 21.746], [2.019, 5.758, 19.7], [3.086, 7.85, 18.972], [4.186, 7.229, 23.702], [10.802, 7.226, 22.231], [5.553, 3.73, 22.227], [5.584, 0.368, 20.156], [3.587, 2.16, 17.988], [10.75, 10.332, 20.11], [7.296, 5.718, 19.848], [1.414, 5.476, 21.944], [6.921, 2.913, 14.01], [3.825, 9.844, 15.733], [7.942, 9.027, 15.906], [1.414, 1.977, 21.946], [3.172, 2.173, 19.913], [8.054, 0.314, 19.38], [0.924, 5.489, 18.078], [1.746, 7.226, 23.756], [2.891, 8.975, 23.33], [10.802, 3.726, 22.232], [6.846, 5.915, 13.778], [9.436, 7.229, 23.706], [9.436, 0.227, 23.704], [3.532, 5.164, 18.393], [9.062, 9.193, 19.623], [5.554, 0.23, 22.228], [6.987, 2.0, 19.65], [6.665, 8.979, 21.94], [10.064, 3.458, 13.473], [9.386, 5.48, 21.746], [9.239, 0.987, 15.971], [0.595, 9.104, 14.951], [9.62, 9.735, 16.037], [5.843, 7.096, 16.072], [5.652, 7.016, 11.897], [5.578, 7.226, 20.079], [1.0, 5.343, 15.157], [1.597, 3.396, 14.05], [8.747, 1.977, 14.054], [5.044, 3.514, 17.588], [4.28, 4.119, 13.808], [1.116, 0.143, 13.197], [10.104, 9.105, 17.857], [4.892, 8.206, 14.12], [2.576, 8.234, 14.724], [1.839, 10.548, 17.403], [2.775, 9.38, 12.941], [2.395, 3.41, 16.139], [1.269, 1.392, 14.93], [5.137, 2.479, 14.014], [1.396, 6.952, 11.159], [9.235, -0.097, 13.459], [3.962, 8.252, 9.922], [3.213, 6.755, 16.226], [2.021, 5.177, 16.586]]}, "notes_on_the_results": {"known_limit": "Where our DFT code holds a lanthanide's 4f shell in the core, it uses pslibrary's PAW files with an added f projector. That projector was set by agreement with VASP, so a repeat in VASP isn't wholly independent. "}, "run_times": ["melt and quench of 2 cells with the learned potential PET-MAD, 64 runs (168 atoms): 2,195 to 6,364 s each on 4 vCPUs (AMD EPYC, Intel Xeon).", "r²SCAN relaxation in our DFT code, 128 runs (168 atoms): 156 to 834 s each on 16 vCPUs (AMD EPYC, Intel Xeon).", "HSE06 single point in our DFT code, 4 runs (168 atoms): 662 to 961 s each on 16 vCPUs (AMD EPYC)."]}